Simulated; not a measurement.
{"formula": "BaTiSi3O9", "space_group": "P-6c2", "property": "relaxed structure and ground state", "method": {"name": "LDA", "program": "dft", "in_general": "The crystal is relaxed with density functional theory in a plane-wave PAW code, using LDA, the local density approximation, with spin. DFT starts from a learned potential's guess (PET-MAD or PET-OMat) where that lies near the starting structure, and from the starting structure too where the guess goes far. A few collinear magnetic orders are tried wherever a moment survives, and the relaxation keeps the starting symmetry unless such an order lowers it. All this is at 0 K, for perfectly ordered crystals, without zero-point energy, spin–orbit coupling, a Hubbard U or long-range dispersion forces.", "caveats": ["Its PAW files were made for PBE, and in tests two programs' LDA formation energies typically differed by 0.01 eV per atom, and by 0.02 in oxides."]}, "values": {"volume_Å3_per_atom": 12.96, "density_g_per_cm3": 3.78, "formation_energy_eV_per_atom": -3.285, "band_gap_eV": 3.4, "least_direct_gap_eV": 3.44, "magnetic_order": "none"}, "structure": {"cell": {"a": 6.557, "c": 9.746}, "sites": [["Ba", "2a", 0, 0, 0], ["Ti", "2c", "1/3", "2/3", 0], ["Si", "6k", 0.444, 0.0424, 0.25], ["O", "6k", 0.4098, 0.2738, 0.25], ["O", "12l", 0.0993, 0.4173, 0.1125]], "relaxed_in": "LDA", "starting_structure": "a measured one from the Crystallography Open Database", "before_relaxation": {"space_group": "P-6c2", "cell": {"a": 6.641, "c": 9.759}, "sites": [["Ba", "2a", 0, 0, 0], ["Ti", "2c", "1/3", "2/3", 0], ["Si", "6k", 0.4484, 0.0439, 0.25], ["O", "6k", 0.4132, 0.2726, 0.25], ["O", "12l", 0.0969, 0.4213, 0.1128]]}}, "measured": ["Measured at an unlisted temperature: a = 6.641 Å and c = 9.759 Å (Fischer, Zeitschrift für Kristallographie 129, 222, 1969; COD 9008168). The relaxed volume is 2.6% smaller. In the measured cell, the relaxed fractional coordinates put every atom within 0.04 Å of its measured place."], "notes_on_the_results": {"notes": ["Relaxed BaTiSi₃O₉: space group P-6c2, 28 atoms in the primitive cell, 12.96 Å³ per atom, 3.78 g/cm³", "Neighbours: Ba has 12 O (6 at 2.71 and 6 at 3.40 Å). Ti has 6 O at 1.93 Å [TiO₆ octahedron, angles 86 to 93°]. Si has 4 O (2 at 1.60, 1 at 1.63 and 1 at 1.64 Å) [SiO₄ tetrahedron, angles 105 to 113°]. O1 has 2 Si at 1.63 and 1.64 Å (132° apart) and 2 Ba at 3.40 Å. O2 has 1 Si at 1.60 Å, 1 Ti at 1.93 Å (Si–O–Ti 136°) and 1 Ba at 2.71 Å. The shortest Si–Si distance is 2.99 Å, Ti–Si 3.28 Å, Ba–Si 3.70 Å and Ba–Ti 3.79 Å.", "Formation energy: −3.285 eV per atom, from bcc Ba (space group Im-3m), ω-Ti (space group P6/mmm; LDA puts this form 24 meV per atom lower than hcp Ti), Si (space group Fd-3m) and O₂ molecules.", "Magnetism: no moments survive from a start with parallel spins.", "Band gap (LDA): 3.40 eV, indirect, from M to Γ. The least direct gap is 3.44 eV, at M."]}, "run_times": {"this_calculation": ["LDA single point, 2 runs (28 atoms): 15 s (48 k-points, spin-polarised) and 17 s (144 k-points) on 4 vCPUs (AMD EPYC).", "LDA relaxation (28 atoms, 48 k-points, 6 steps): 14 s on 4 vCPUs (AMD EPYC).", "LDA single point with band energies (28 atoms, 48 k-points, bands at 48 k-points): 12 s on 16 vCPUs (AMD EPYC).", "LDA single point with band energies (28 atoms, 48 k-points, bands at 19 k-points): 15 s on 4 vCPUs (AMD EPYC).", "Together these used 7.3 vCPU-minutes."]}}